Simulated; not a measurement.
{"formula": "Ba2AgZn2", "space_group": "C2/m", "property": "orbital make-up of the electronic states", "method": {"name": "r²SCAN, with Löwdin's projections of the states", "program": "our DFT code", "known_error": "In our tests on 61 crystals, our DFT code and VASP agreed within 0.05 eV on a centre and 1 point on a share nine times in ten, but another choice of orbitals often changes a share by 10 to 60% of itself, and typically moves a centre by 0.1 eV, or by 0.3 for an early metal's d and 0.7 for a metal's p."}, "notes": ["Our DFT code projects the states on free atoms' orbitals, made orthogonal by Löwdin's method, and our own script averages over energy, so counts and shares are approximate.", "A shell's centre is the mean energy of the middle 80% of its filled states, over all its element's atoms, and its marks are the means around their 10% and 90% points. Its count includes its share of the bonds, so a formally empty shell has one too.", "In our tests against measurement (in arXiv:1505.05245 and arXiv:2007.11150), r²SCAN put the d states of Zn and Cd 1.6 to 3.2 eV too high.", "Energies are from the Fermi level, and states are counted down to −12 eV, or −17 for Ba 5p and Zn 3d. A shell may have gaps between its marks, so its centre is a mean and needn't be a level. Weight in a distant band can pull a mark far out, and the centre too.", "Densities of states are of both spins, and are converged to about 5%, except beside narrow peaks and in dips. Those at the Fermi level are averaged over about 0.1 eV, so beside a steep edge they take in its tail.", "The empty d shell of Ba is projected on for the shares, and not for the counts.", "The d shell of Ba is wide enough to take in part of the neighbours' states, so its weight at the Fermi level can be too high.", "These states are calculated without spin–orbit coupling, which would split Ba 5p."], "caution": "Some of these results are doubtful; see the notes after them.", "values": {"filled_shells": {"Ba 5p": {"electrons_per_atom": 6.0, "centre_eV": -14.23, "lower_mark_eV": -14.5, "upper_mark_eV": -14.1}, "Ag 4d": {"electrons_per_atom": 9.9, "centre_eV": -5.06, "lower_mark_eV": -5.5, "upper_mark_eV": -4.7}, "Zn 3d": {"electrons_per_atom": 10.0, "centre_eV": -7.44, "lower_mark_eV": -7.6, "upper_mark_eV": -7.2}}, "states_at_the_fermi_level_per_eV_per_atom": 0.8, "mean_states_per_eV_per_atom_in_ranges_from_the_fermi_level": {"−1.5 to 0 eV": 0.48, "−0.3 to 0 eV": 0.74, "0 to 0.3 eV": 0.87, "0 to 1.5 eV": 0.98}, "shares_at_the_fermi_level_percent": {"Ba 5d": 58, "Ag 4d": 1, "the rest": 41}, "states_at_the_fermi_level_per_eV_per_atom_of_its_element": {"Ba 5d": 1.15, "Ag 4d": 0.032, "Zn 3d": 0.005}}, "structure": {"cell": {"a": 12.012, "b": 4.77, "c": 12.256, "beta": 115.71}, "sites": [["Ba", "4i", 0.0984, 0, 0.3897], ["Ba", "4i", 0.298, 0, 0.8567], ["Ag", "4i", 0.4277, 0, 0.1775], ["Zn", "4i", 0.0398, 0, 0.9176], ["Zn", "4i", 0.3985, 0, 0.3893]], "relaxed_in": "r²SCAN", "starting_structure": "a calculated one from the Alexandria database"}, "ground_state": {"method": "r²SCAN", "program": "our DFT code", "energy_above_hull_meV_per_atom": 35, "magnetic_order": "none"}, "notes_on_the_results": {"notes": ["Within 1.5 eV of the Fermi level the density of states, per eV and atom and averaged over about 0.1 eV, is highest (1.15) at +1.15 eV. Within 1.5 eV of the Fermi level it is lowest (0.18) at the lower end of that range.", "The rest of the states lies in shells that aren't named, such as most elements' outer s, or in no orbital, as between the atoms. At the Fermi level it is so large that the named shells are a poor description. Most metals' empty p shells aren't projected on, so their neighbours' counts and shares take in part of that weight."]}, "run_times": {"this_property": ["Our DFT code, r²SCAN single point with density of states, 2 runs (10 atoms, 8×8×8 k-mesh, 15×15×15 k-mesh for the density of states): 2.0 to 2.1 min each on 16 vCPUs (AMD EPYC).", "Of these, the runs added for the analysis of the shells (methods run: r²SCAN) used 33 vCPU-minutes.", "Of these, the runs added for the analysis of the Fermi level (methods run: r²SCAN) used 33 vCPU-minutes.", "A calculation may also rest on runs that weren't added for it."]}}